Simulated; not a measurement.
{"what": "The least recoil energy that knocks Ti off a surface, as in sputtering and in the ion step of plasma atomic layer etching", "surface": "bare C54-TiSi₂(001)", "kick": "It's given to the Ti atom, 25° from the outward normal, towards one azimuth that was drawn at random from those with no atom straight ahead.", "series": "Other records change the material, its ending, the modifier, its coverage, the kicked atoms or the angle.", "method": "Born–Oppenheimer molecular dynamics in plane-wave PAW DFT, with r²SCAN in VASP, a cutoff of 400 eV and no dipole correction. It has a shifted 2×2 mesh, Gaussian smearing of 0.2 eV, whose free energy it follows, and the PAW files Si and Ti_pv.", "search": "The kicked atoms are given one common velocity, and the rest start still, at 0 K. Velocity Verlet moves them on VASP's forces, with no thermostat and a time step that keeps each move under about 0.1 Å. As bonds stretch, the electrons are solved again from spin-polarised starts, and a lower state is taken. A trial near the threshold then goes back to about where that state became the lower. The energy that it still gains is added to the outward motion of the kicked atoms and their ligands. A trial ends once the leading atom has turned back, or has come clear, with whatever it carries, by 2.5 Å more than the covalent radii's sum and at least 4 Å, or by 0.8 Å less once it's over the whole slab and pulled by under 0.2 eV/Å. One that does neither in 1.6 ps or 700 steps, or that nears the slab's next image, counts as not leaving. One that is clear counts as leaving if it has energy to spare. That is its kinetic energy along the normal, less the binding that remains and the numerical drift of the total energy, of which a hot molecule, or one with atoms that weren't kicked, is charged only its rise's share. The binding comes from the slab and the fragment calculated apart, each neutral and as it stands. Kicks are tried until one that takes it off and one that doesn't lie within 6%. That assumes that a stronger kick never does less, which can fail where the atom runs into others or can take them with it.", "limits": "This is one site and one direction, and counts only the first flight. What leaves is taken to be neutral, and the electrons stay in their lowest state that was found. Their total spin is free to change, which a real flight may be too quick for, and would then cost more. There are no vibrations, which would spread the threshold, and no spin–orbit coupling, which would lower it for a heavy open-shell atom. It isn't the ion energy at which sputtering begins, since an ion passes on only part of its energy, and that has to be turned outwards.", "check_against_measurements": "Three thresholds in r²SCAN were checked against electron-beam damage. A threshold's largest part is the energy to free an atom, which was checked by 24 elements' cohesive energies, without zero-point or spin–orbit terms. In r²SCAN those are a mean of 0.36 eV (6%) off, and the differences between elements 0.51 eV (25%), of which 94% have the right sign. The three thresholds meet the marks that were set beforehand, and those differences miss theirs, of 20%. Neither check has a surface of this sort, so it's unchecked.", "slab": "Ti₃₂Si₆₄, over 157 Å². The slab was cut from the bulk crystal, with 4 atomic layers. The lowest 2 are held at the bulk's places. This four-layer slab takes a slight (2×1) distortion, which is calculated and not a measured one. A search found a rearranged form of the unmodified surface that r²SCAN+rVV10 puts 1.05 eV a cell lower, which wasn't used. Its lattice is r²SCAN+rVV10's, from our DFT code. Its free atoms were relaxed in r²SCAN in VASP, to a largest force of 0.03 eV/Å.", "threshold_in_r²SCAN": {"no_threshold": "The search was stopped unfinished, for want of computing time. A kick of 8.636 eV took the Ti off, as Ti. The threshold may be much lower."}, "the_kicked_atoms": {"about": "In r²SCAN, before the kick. Bonds are judged by distance, up to 1.25 times the covalent radii's sum, but none is counted between a compound's cations, and only one for an H on a non-metal. Bader's charges scatter by about 0.1 e between like atoms.", "kicked_mass_Da": 47.9, "depth_of_the_Ti_under_the_highest_atom_Å": 0.07, "bonds_to_the_rest_Å": {"Ti–Ti": [3.08, 3.26], "Ti–Si": [2.51, 2.57, 2.58, 2.7, 2.77, 2.79, 2.8, 2.86]}, "Bader_charges_e": {"the_kicked_Ti": 1.18, "mean_of_the_atoms_that_hold_it": {"Si": -0.59, "Ti": 1.19}}}, "frozen_removal_energy": {"about": "The energy to take the kicked atoms far away with every atom frozen, theirs and the slab's, as single points on the r²SCAN structure. The slab and the free atoms are each neutral, and each the lowest that a few starting spins led to. The other methods start from r²SCAN's electronic states, and only rVV10 has long-range dispersion. Nothing relaxes, so it's more than a desorption energy.", "eV": {"r²SCAN": 6.58, "r²SCAN+rVV10": 6.82, "PBEsol": 7.75, "RPBE": 6.51}, "the_methods": "agree that it costs energy", "spread_eV": 1.23, "spread_%_of_r²SCAN's": 18.8, "moments_in_r²SCAN_μB": {"free Ti": 4, "the slab that is left": 0.0}, "note": "That is r²SCAN's lowest state of the free atom, but the real one's has 2 unpaired electrons, by ASE's table."}, "trials_in_r²SCAN": [{"kick_eV": 8.636, "outcome": "Ti leaves", "after_fs": 197, "steps_calculated": 83, "highest_rise_Å": 4.99, "kinetic_energy_along_the_normal_eV": 0.3, "binding_that_remains_eV": 0.24, "spare_eV": 0.03, "gained_by_changes_of_spin_state_eV": 0.02, "drift_of_the_total_energy_%_of_the_kick": 0.3}, {"kick_eV": 9.111, "outcome": "Ti leaves", "after_fs": 156, "steps_calculated": 74, "highest_rise_Å": 4.91, "kinetic_energy_along_the_normal_eV": 0.78, "binding_that_remains_eV": 0.26, "spare_eV": 0.54, "gained_by_changes_of_spin_state_eV": 0.02, "drift_of_the_total_energy_%_of_the_kick": -0.3}, {"kick_eV": 10.49, "outcome": "Ti leaves", "after_fs": 129, "steps_calculated": 76, "highest_rise_Å": 5.11, "kinetic_energy_along_the_normal_eV": 1.98, "binding_that_remains_eV": 0.25, "spare_eV": 1.77, "gained_by_changes_of_spin_state_eV": 0.08, "drift_of_the_total_energy_%_of_the_kick": -0.3}], "the_slowest_flight_that_left": {"about": "In r²SCAN, after the kick of 8.636 eV. The rise, the kinetic energy and the pull are along the normal, for the centre of mass of the kicked atoms with any ligands that hung on them, less any that have broken away. Their moment is that within the PAW spheres, which hold only part of it.", "columns": ["fs", "rise_Å", "kinetic_energy_eV", "the_cell's_potential_energy_eV", "pull_back_eV_per_Å", "moment_μB"], "rows": [[10.65, 0.56, 6.22, 1.0, 2.41, 0.0], [20.75, 1.04, 5.27, 2.06, 1.65, 1.32], [31.68, 1.52, 4.45, 2.87, 1.82, 1.62], [45.58, 2.08, 3.44, 3.7, 1.87, 2.02], [58.55, 2.53, 2.62, 4.39, 1.73, 2.16], [75.04, 3.02, 1.84, 5.09, 1.47, 2.26], [95.68, 3.52, 1.17, 5.64, 1.17, 2.32], [121.14, 4.01, 0.7, 6.04, 0.77, 2.36], [155.06, 4.5, 0.42, 6.18, 0.35, 2.44]], "hardest_pull_eV_per_Å": 2.53, "at_a_rise_of_Å": 0.72, "as_Ti_comes_clear": {"angle_from_the_normal_deg": 67, "kinetic_energy_of_its_sideways_motion_eV": 1.64, "kinetic_energy_of_the_slab_eV": 0.55, "largest_move_of_an_atom_of_the_slab_Å": 0.43}}, "tests_of_the_method": {"The frozen removal energy in r²SCAN on a Γ-centred 3×3 mesh": {"eV": 6.57, "difference_eV": 0.0, "difference_%": -0.1}}, "structure": {"about": "In Å, with atoms counted from 0.", "cell": [[12.547, 0.0, 0.0], [-1.763, 12.492, 0.0], [0.0, 0.0, 20.5]], "symbols": ["Ti", "Ti", "Ti", "Ti", "Ti", "Ti", "Ti", "Ti", "Si", "Si", "Si", "Si", "Si", "Si", "Si", "Si", "Si", "Si", "Si", "Si", "Si", "Si", "Si", "Si", "Ti", "Ti", "Ti", "Ti", "Ti", "Ti", "Ti", "Ti", "Si", "Si", "Si", "Si", "Si", "Si", "Si", "Si", "Si", "Si", "Si", "Si", "Si", "Si", "Si", "Si", "Ti", "Ti", "Ti", "Ti", "Ti", "Ti", "Ti", "Ti", "Si", "Si", "Si", "Si", "Si", "Si", "Si", "Si", "Si", "Si", "Si", "Si", "Si", "Si", "Si", "Si", "Ti", "Ti", "Ti", "Ti", "Ti", "Ti", "Ti", "Ti", "Si", "Si", "Si", "Si", "Si", "Si", "Si", "Si", "Si", "Si", "Si", "Si", "Si", "Si", "Si", "Si"], "positions": [[3.15, 5.465, 2.0], [6.727, 2.342, 2.0], [-0.428, 8.588, 2.0], [8.542, 11.711, 2.0], [2.242, 0.781, 2.0], [4.057, 10.15, 2.0], [11.212, 3.904, 2.0], [7.634, 7.027, 2.0], [0.43, 5.992, 2.0], [4.008, 2.869, 2.0], [9.4, 9.115, 2.0], [5.822, 12.238, 2.0], [12.07, 1.307, 2.0], [1.338, 10.676, 2.0], [8.493, 4.43, 2.0], [4.915, 7.553, 2.0], [6.776, 9.623, 2.0], [10.354, 6.5, 2.0], [4.962, 0.254, 2.0], [1.384, 3.377, 2.0], [2.292, 8.062, 2.0], [5.869, 4.939, 2.0], [-1.286, 11.184, 2.0], [9.447, 1.816, 2.0], [0.907, 4.684, 4.127], [4.485, 1.562, 4.127], [9.877, 7.808, 4.127], [6.299, 10.93, 4.127], [5.392, 6.246, 4.127], [8.97, 3.123, 4.127], [1.814, 9.369, 4.127], [0.0, 0.0, 4.127], [3.627, 4.158, 4.127], [7.204, 1.035, 4.127], [0.049, 7.281, 4.127], [9.019, 10.404, 4.127], [0.956, 11.965, 4.127], [4.534, 8.842, 4.127], [11.689, 2.596, 4.127], [8.112, 5.719, 4.127], [7.158, 8.334, 4.127], [10.735, 5.211, 4.127], [3.58, 11.457, 4.127], [1.765, 2.088, 4.127], [2.673, 6.773, 4.127], [6.25, 3.65, 4.127], [-0.905, 9.896, 4.127], [9.828, 0.527, 4.127], [2.696, 3.123, 6.246], [6.274, 0.0, 6.246], [-0.882, 6.246, 6.246], [8.088, 9.369, 6.246], [7.181, 4.684, 6.349], [10.758, 1.561, 6.35], [3.603, 7.808, 6.35], [0.026, 10.931, 6.35], [-0.04, 3.704, 6.292], [3.538, 0.581, 6.292], [8.93, 6.826, 6.293], [5.353, 9.949, 6.293], [4.484, 5.176, 6.262], [8.062, 2.053, 6.263], [0.907, 8.299, 6.262], [9.876, 11.422, 6.263], [9.877, 4.194, 6.262], [0.907, 1.07, 6.262], [6.3, 7.316, 6.262], [2.722, 10.439, 6.262], [1.854, 5.666, 6.292], [5.431, 2.543, 6.293], [10.824, 8.788, 6.293], [7.246, 11.911, 6.293], [0.363, 2.39, 8.397], [2.179, 11.76, 8.397], [9.334, 5.514, 8.398], [5.755, 8.636, 8.397], [5.027, 3.855, 8.398], [8.606, 0.733, 8.397], [1.451, 6.979, 8.398], [10.42, 10.101, 8.398], [3.115, 1.945, 8.468], [4.932, 11.313, 8.468], [-0.46, 5.067, 8.468], [8.507, 8.19, 8.468], [7.711, 3.157, 8.393], [11.292, 0.034, 8.393], [4.135, 6.28, 8.392], [0.558, 9.404, 8.393], [10.225, 3.089, 8.393], [-0.506, 12.459, 8.393], [6.648, 6.211, 8.393], [3.071, 9.336, 8.393], [2.274, 4.302, 8.468], [5.854, 1.178, 8.468], [11.245, 7.424, 8.468], [7.667, 10.547, 8.468]], "held_atoms": [0, 1, 2, 3, 4, 5, 6, 7, 8, 9, 10, 11, 12, 13, 14, 15, 16, 17, 18, 19, 20, 21, 22, 23, 24, 25, 26, 27, 28, 29, 30, 31, 32, 33, 34, 35, 36, 37, 38, 39, 40, 41, 42, 43, 44, 45, 46, 47], "kicked_atoms": [72], "direction_of_the_kick": [0.409, 0.105, 0.906], "moves_of_over_0.2_Å_by_the_end_of_the_trial_at_8.636_eV": {"Ti 72": [4.54, 1.4, 4.99], "Si 80": [0.24, -0.32, -0.16], "Si 89": [-0.02, -0.21, -0.15], "Si 92": [-0.05, 0.4, -0.13]}}, "run_times": ["r²SCAN relaxation in VASP (96 atoms): 1,494 s on 32 vCPUs (AMD EPYC).", "single point in VASP (r²SCAN), 7 runs (95 to 96 atoms): 449 to 3,055 s each on 32 vCPUs (AMD EPYC, Intel Xeon).", "single points of a free atom or molecule in VASP, in several spin states (r²SCAN) (1 atoms): 1,972 s on 16 vCPUs (AMD EPYC).", "a leg of a r²SCAN trajectory in VASP, 20 runs (96 atoms): 3,126 to 21,872 s each on 32 vCPUs (AMD EPYC, Intel Xeon).", "single points in VASP (r²SCAN, r²SCAN+rVV10, PBEsol, RPBE), 2 runs (95 to 96 atoms): 491 to 495 s each on 32 vCPUs (AMD EPYC, Intel Xeon).", "single points of a free atom or molecule in VASP, in several spin states (r²SCAN, r²SCAN+rVV10, PBEsol, RPBE) (1 atoms): 1,097 s on 16 vCPUs (AMD EPYC).", "r²SCAN single point in VASP, with Bader's charges by critic2 (96 atoms): 591 s on 32 vCPUs (AMD EPYC)."]}